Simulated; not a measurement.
{"property": "binding energies and charge levels of a defect pair", "host": "bixbyite In₂O₃", "formula": "In2O3", "space_group": "Ia-3", "defect": "Al on a site of In next to C on a site of O", "symbol": "Al_In–C_O", "method": "The defects' values and the gaps are calculated by DFT, and not measured. The main ones are the hybrid HSE06's, with PBE0's and r²SCAN's beside them where those were obtained. The program is the DFT code, a plane-wave PAW code, at 420 eV, with one mean-value k-point in each supercell. In every functional the cell is held at r²SCAN's lattice, and the host's sites and the distances between them are r²SCAN's. At each charge r²SCAN relaxed many starts in the small cell (sites, bonds made or broken, spins and random moves), and the best of those in the main cell. HSE06 then relaxed the best few at the charges that might be stable, with further starts where a carrier might settle on one atom. PBE0, whose gap is wider, relaxed HSE06's lowest states again. Charged cells have Kumagai and Oba's correction (Phys. Rev. B 89, 195205), by our own code, with the static permittivity. Band edges are the perfect crystal's in the same functional, a hybrid's from a coarse mesh plus r²SCAN's change to a fine one, and they aren't shifted to the measured gap. As a check of the size, r²SCAN's lowest structures were relaxed again in the large cell. There is no spin–orbit coupling, dispersion term or vibrational energy. Each run's spin is collinear and fixed. Open shells with no net spin were tried only on dangling bonds in a covalent crystal, or where some moments had turned over by themselves. Holes on separate anions were mostly tried only with parallel spins, so their net spin is undecided.", "known_error": "Against 60 measured levels of pairs, most of them in Si and none a deep one in an oxide, this method's HSE06 missed by 0.09 eV on average and by at most 0.42, so close levels or spins may be in the wrong order, and 14 of the 60 came out metastable or at or beyond a band's edge. Against 18 measured binding energies HSE06 missed by 0.21 eV on average and by at most 0.74, nearly always binding too strongly. Other functionals' values weren't checked against measurements. Levels in wide-gap oxides and nitrides are probably less sure, since they move with the share of exact exchange. The large cell moved about 95% of r²SCAN's levels and bindings by 0.09 eV or less, though it tends to move a layered host's further. Searching 61 defects again, with three times the random moves, found a lower state in HSE06 for 5 of them, by 0.2 to 0.5 eV, and at 7 of 183 stable charges.", "definitions": "The two parts are nearest neighbours of their kinds of site, and an interstitial lies beside its partner or on an atom beside it. A binding energy is the separate parts' energy less the pair's, so it's positive where they attract. At a fixed charge the parts share it in the cheapest way that their counted states allow, which may leave a hole (h⁺) or an electron (e⁻) to the crystal. At a given Fermi level each has its own stable charge, and electrons come and go at that level. A neutral defect is the lowest of its neutral state and its charged ones with their carriers given to the crystal, at the band's edge or self-trapped. Each charge has the lowest sites, shape and spin that were found for it, so a level may join states on unlike sites. Levels are thermodynamic. Stable charges, structures and unlabelled values are HSE06's. A level at or just beyond an edge is of a localised state, and may lie inside the real gap, above all where HSE06's is too narrow. Another functional's values are for the same charges, from its own valence band, and may lie outside its own gap. They're left out where no such state was obtained in it, or its lowest isn't counted. A state isn't counted if a carrier has over 30% of its weight spread on the far half of the atoms, so shallow, hydrogen-like levels are missing, and such a donor or acceptor shows as charged across the gap. Nor is one in which the host breaks down at an extreme charge, by joining its anions with more holes than the parts bring or by further atoms leaving their sites, though most that have a milder charge's shape do count, as do most pairs with v_O at +2. Such states weren't searched in full. A state's energy is its cell's less the perfect cell's, with its electrons exchanged at the valence band's top and no reservoir for its atoms. Its nearest atoms are in Å from its middle. An atom's moment is the spin in its share of the cell, which can be a neighbour's dangling bond's. A small v is a vacancy.", "notes_with_values_in_HSE06_unless_they_name_another_method": ["Some of these results are doubtful; see the notes after them."], "band_gap_eV": {"HSE06": 2.6, "PBE0": 3.3, "r2SCAN": 1.66}, "binding_energies": {"at_fixed_charge": [{"reaction": "Al_In(0) + C_O(+6) → Al_In–C_O(+6)", "binding_eV": {"HSE06": 1.26, "PBE0": 1.27, "r2SCAN": 1.3, "r2SCAN_in_the_large_cell": 1.24}}, {"reaction": "Al_In(0) + C_O(+4) → Al_In–C_O(+4)", "binding_eV": {"HSE06": 0.9, "PBE0": 0.9, "r2SCAN": 0.75, "r2SCAN_in_the_large_cell": 0.67}}, {"reaction": "Al_In(0) + C_O(+2) → Al_In–C_O(+2)", "binding_eV": {"HSE06": 0.87, "PBE0": 0.85, "r2SCAN": 0.8}}], "by_fermi_level_in_HSE06": [{"fermi_level": "the host's own trapped hole's", "reaction": "Al_In(+1) + C_O(+6) + e⁻ → Al_In–C_O(+6)", "binding_eV": {"HSE06": 0.97}}, {"fermi_level": "mid-gap", "reaction": "Al_In(0) + C_O(+6) → Al_In–C_O(+6)", "binding_eV": {"HSE06": 1.26}}, {"fermi_level": "the conduction band's bottom", "reaction": "Al_In(0) + C_O(+2) → Al_In–C_O(+2)", "binding_eV": {"HSE06": 0.87}}], "between_neutral_defects_in_HSE06": {"binding_eV": {"HSE06": 0.87}, "with_their_carriers_in_the_crystal": ["Al_In–C_O(+2)", "C_O(+2)"]}}, "stable_charges_in_HSE06": [6, 4, 2], "charge_transition_levels": [{"transition": "(+6/+4)", "above_valence_band_eV": {"HSE06": 1.53, "PBE0": 1.91, "r2SCAN": 0.66, "r2SCAN_in_the_large_cell": 0.7}, "below_conduction_band_in_HSE06_eV": 1.08}, {"transition": "(+4/+2)", "above_valence_band_eV": {"HSE06": 2.25, "PBE0": 2.65, "r2SCAN": 1.43}, "below_conduction_band_in_HSE06_eV": 0.35}], "levels_of_metastable_charges_between": [{"transition": "(+6/+5)", "above_valence_band_eV": {"HSE06": 1.78}, "below_conduction_band_in_HSE06_eV": 0.82}, {"transition": "(+5/+4)", "above_valence_band_eV": {"HSE06": 1.27}, "below_conduction_band_in_HSE06_eV": 1.33}, {"transition": "(+3/+2)", "above_valence_band_eV": {"HSE06": 1.47, "PBE0": 1.88}, "below_conduction_band_in_HSE06_eV": 1.14}], "parts_alone": {"Al_In": {"stable_charges_in_HSE06": [1, 0], "charge_transition_levels": [{"transition": "(+1/0)", "above_valence_band_eV": {"HSE06": 0.41, "PBE0": 0.79, "r2SCAN": -0.19, "r2SCAN_in_the_large_cell": -0.2}, "below_conduction_band_in_HSE06_eV": 2.19}]}, "C_O": {"stable_charges_in_HSE06": [6, 4, 2], "charge_transition_levels": [{"transition": "(+6/+4)", "above_valence_band_eV": {"HSE06": 1.34, "PBE0": 1.72, "r2SCAN": 0.39, "r2SCAN_in_the_large_cell": 0.41}, "below_conduction_band_in_HSE06_eV": 1.26}, {"transition": "(+4/+2)", "above_valence_band_eV": {"HSE06": 2.24, "PBE0": 2.63, "r2SCAN": 1.45}, "below_conduction_band_in_HSE06_eV": 0.36}], "levels_of_metastable_charges_between": [{"transition": "(+6/+5)", "above_valence_band_eV": {"HSE06": 1.45, "PBE0": 1.84, "r2SCAN": 0.59, "r2SCAN_in_the_large_cell": 0.53}, "below_conduction_band_in_HSE06_eV": 1.16}, {"transition": "(+5/+4)", "above_valence_band_eV": {"HSE06": 1.24, "PBE0": 1.6, "r2SCAN": 0.19, "r2SCAN_in_the_large_cell": 0.3}, "below_conduction_band_in_HSE06_eV": 1.36}, {"transition": "(+3/+2)", "above_valence_band_eV": {"HSE06": 1.51, "r2SCAN": 0.74}, "below_conduction_band_in_HSE06_eV": 1.1}], "levels_at_or_just_beyond_an_edge_in_HSE06": [{"transition": "(+2/-1)", "above_valence_band_eV": {"HSE06": 2.73, "PBE0": 3.11, "r2SCAN": 1.87}, "below_conduction_band_in_HSE06_eV": -0.13, "below_conduction_band_in_PBE0_eV": 0.19}]}}, "states": [{"method": "HSE06", "charge": 6, "stable_for_fermi_levels_eV": [0.0, 1.53], "net_spin_μB": 0, "structure": "One O lies between the sites, with 1 C at 1.28 Å, 1 Al at 1.87 Å and 3 O at 2.22 to 2.66 Å. One Al lies 0.61 Å from a 6-fold site of In, with 4 O at 1.75 to 1.87 Å. One C lies between the sites, with 3 O at 1.27 to 1.28 Å. A 4-fold site of O is empty, 2.11 Å from the O, 2.57 Å from the Al and 2.99 Å from the C. A 4-fold site of O is empty, 1.25 Å from the O, 2.56 Å from the Al and 2.12 Å from the C. The two empty sites are 2.96 Å apart. Of the host's other atoms, these have drawn apart: O–In from 2.21 to 2.95 Å and O–In from 2.23 to 3.03 Å.", "energy_eV": {"HSE06": 5368.555}, "of_which_Kumagai_Oba_correction_eV": 4.364, "nearest_atoms": ["O 0.20 0.03 -0.30", "Al -1.38 0.37 0.64", "C -0.20 -0.71 -1.27", "O 0.55 -1.02 -2.24", "O -1.39 -1.17 -1.27", "O -1.57 1.45 2.00", "O -1.85 -1.15 1.45", "O -2.03 1.43 -0.65", "In -0.57 -2.10 3.06", "In -0.58 2.41 -2.15", "In 2.15 0.20 3.15", "In 2.36 0.25 -2.23", "In 2.20 -2.54 0.66", "In 2.20 2.87 0.26", "O 0.63 3.63 -1.01", "O 0.63 -3.36 1.90", "In -0.54 -3.15 -2.14", "O 3.26 -1.21 1.99", "O 1.03 -1.25 4.21", "O 1.02 1.46 -3.33", "O 3.37 1.56 -1.02", "In -3.09 2.76 0.83", "In -3.08 0.19 3.08"], "next_state_found": {"method": "HSE06", "higher_by_eV": {"HSE06": 0.18}, "net_spin_μB": 0, "structure": "One Al lies 0.65 Å from a 6-fold site of In, with 4 O at 1.73 to 1.88 Å. One C lies between the sites, with 3 O at 1.27 to 1.29 Å. A 4-fold site of O is empty, 2.67 Å from the Al and 2.67 Å from the C. Those two atoms are 2.55 Å apart. Of the host's other atoms, these have drawn apart: In–O from 2.21 to 3.02 Å, O–In from 2.23 to 3.23 Å and O–In from 2.14 to 3.05 Å."}}, {"method": "HSE06", "charge": 5, "stable_for_fermi_levels_eV": null, "net_spin_μB": 1, "structure": "One Al lies 0.65 Å from a 6-fold site of In, with 4 O at 1.73 to 1.88 Å. One C lies between the sites, with 3 O at 1.27 to 1.29 Å. A 4-fold site of O is empty, 2.69 Å from the Al and 2.71 Å from the C. Those two atoms are 2.54 Å apart. Of the host's other atoms, these have drawn apart: In–O from 2.21 to 3.02 Å, O–In from 2.23 to 3.20 Å and O–In from 2.14 to 2.98 Å. No atom near it has a moment of 0.1 μB.", "energy_eV": {"HSE06": 5370.334}, "of_which_Kumagai_Oba_correction_eV": 3.111}, {"method": "HSE06", "charge": 4, "stable_for_fermi_levels_eV": [1.53, 2.25], "net_spin_μB": 0, "structure": "One Al lies 0.85 Å from a 6-fold site of In, with 3 O at 1.75 to 1.77 Å, 1 C at 1.93 Å and 2 In at 2.85 to 2.86 Å. One C lies between the sites, with 2 O at 1.27 Å and 1 Al at 1.93 Å. A 4-fold site of O is empty, 2.47 Å from the Al and 2.80 Å from the C. Those two atoms are 1.93 Å apart.", "energy_eV": {"HSE06": 5371.608}, "of_which_Kumagai_Oba_correction_eV": 1.867, "nearest_atoms": ["Al -0.62 0.62 0.74", "C 1.26 0.36 0.40", "O 1.90 -0.43 1.17", "O 1.84 1.04 -0.51", "O -0.80 1.73 2.08", "O -1.08 -0.94 1.45", "O -1.12 1.56 -0.67", "In 0.59 -2.66 -2.20", "In -2.20 -2.24 0.16", "In -2.25 0.48 -2.18", "O -0.68 -3.45 -0.69", "O -3.27 -0.61 -0.68", "O 1.50 -0.97 -2.95", "In -2.18 3.00 0.84", "In -2.20 0.40 3.11", "O -3.42 1.32 1.55"], "next_state_found": {"method": "HSE06", "higher_by_eV": {"HSE06": 0.31}, "net_spin_μB": 0, "structure": "One Al lies 0.66 Å from a 6-fold site of In, with 5 O at 1.76 to 1.99 Å and 1 C at 2.32 Å. One C lies between the sites, with 2 O at 1.27 to 1.30 Å, 1 In at 2.17 Å and 1 Al at 2.32 Å. One O lies between the sites, with 1 C at 1.30 Å, 1 Al at 1.94 Å, 1 O at 2.13 Å and 1 In at 2.28 Å. A 4-fold site of O is empty, 2.74 Å from the Al, 1.47 Å from the C and 1.29 Å from the O. A 4-fold site of O is empty, 2.61 Å from the Al, 2.75 Å from the C and 1.65 Å from the O. The two empty sites are 2.81 Å apart. Of the host's other atoms, these have drawn apart: O–In from 2.21 to 2.93 Å."}}, {"method": "HSE06", "charge": 3, "stable_for_fermi_levels_eV": null, "net_spin_μB": 1, "structure": "One O lies between the sites, with 1 C at 1.21 Å, 1 Al at 1.98 Å, 7 O at 2.80 to 3.31 Å and 3 In at 2.97 to 3.30 Å. One Al lies 0.62 Å from a 6-fold site of In, with 5 O at 1.81 to 1.98 Å. One C lies 0.67 Å from a 4-fold site of O, with 1 O at 1.21 Å and 2 In at 2.41 to 2.46 Å. A 4-fold site of O is empty, 1.22 Å from the O, 2.58 Å from the Al and 2.34 Å from the C. Its largest moments, in μB, are 0.55 on C and 0.20 on O.", "energy_eV": {"HSE06": 5374.65}, "of_which_Kumagai_Oba_correction_eV": 1.024}, {"method": "HSE06", "charge": 2, "stable_for_fermi_levels_eV": [2.25, 2.6], "net_spin_μB": 0, "structure": "One Al lies 0.82 Å from a 6-fold site of In, with 3 O at 1.77 to 1.78 Å, 1 C at 1.92 Å and 2 In at 2.85 to 2.87 Å. One C lies between the sites, with 2 O at 1.27 Å and 1 Al at 1.92 Å. A 4-fold site of O is empty, 2.43 Å from the Al and 2.82 Å from the C. Those two atoms are 1.92 Å apart.", "energy_eV": {"HSE06": 5376.117}, "of_which_Kumagai_Oba_correction_eV": 0.439, "nearest_atoms": ["Al -0.61 0.61 0.71", "C 1.27 0.37 0.42", "O 1.90 -0.42 1.20", "O 1.87 1.05 -0.47", "O -0.79 1.73 2.08", "O -1.10 1.66 -0.64", "O -1.10 -0.91 1.51", "In 0.43 -2.46 -2.13", "In -2.05 0.23 -2.16", "In -2.14 -2.20 0.08", "O -0.74 -3.65 -0.68", "O -3.41 -0.62 -0.67", "In -2.17 2.99 0.82", "In -2.20 0.39 3.09", "O 1.61 -0.94 -3.02", "O -3.43 1.34 1.56"], "next_state_found": {"method": "HSE06", "higher_by_eV": {"HSE06": 0.4}, "net_spin_μB": 2, "structure": "One O lies between the sites, with 1 C at 1.30 Å, 1 Al at 1.84 Å, 6 O at 2.84 to 3.23 Å and 4 In at 3.03 to 3.22 Å. One Al lies 0.54 Å from a 6-fold site of In, with 5 O at 1.83 to 1.94 Å. One C lies 0.43 Å from a 4-fold site of O, with 1 O at 1.30 Å and 3 In at 2.31 to 2.61 Å. A 4-fold site of O is empty, 1.33 Å from the O, 2.53 Å from the Al and 2.55 Å from the C. Its largest moments, in μB, are 1.13 on C and 0.33 on O."}}, {"method": "HSE06", "charge": 1, "stable_for_fermi_levels_eV": null, "net_spin_μB": 1, "structure": "One Al lies 0.45 Å from a 6-fold site of In, with 4 O at 1.85 to 2.00 Å and 1 C at 1.97 Å. One C lies between the sites, with 1 O at 1.39 Å, 1 Al at 1.97 Å and 1 In at 2.41 Å. A 4-fold site of O is empty, 2.41 Å from the Al and 1.11 Å from the C. Those two atoms are 1.97 Å apart. Its largest moments, in μB, are 0.61 on C and 0.13 on O.", "energy_eV": {"HSE06": 5379.356}, "of_which_Kumagai_Oba_correction_eV": 0.052}, {"method": "HSE06", "charge": 0, "stable_for_fermi_levels_eV": null, "net_spin_μB": 0, "structure": "One C lies between the sites, with 1 O at 1.51 Å and 3 In at 2.06 to 2.24 Å. One Al lies on a 6-fold site of In, with 5 O at 1.82 to 2.04 Å. A 4-fold site of O is empty, 1.02 Å from the C and 2.50 Å from the Al. Those two atoms are 3.49 Å apart. Of the host's other atoms, these have drawn apart: In–O from 2.23 to 2.96 Å.", "energy_eV": {"HSE06": 5382.417}, "of_which_Kumagai_Oba_correction_eV": 0}], "search": {"charges_tried": [-4, -3, -2, -1, 0, 1, 2, 3, 4, 5, 6, 7, 8], "r2SCAN_relaxations_in_the_small_cell": 757, "r2SCAN_relaxations_in_the_main_cell": 66, "HSE06_relaxations": 24}, "host_crystal": {"lattice": "relaxed in r²SCAN", "primitive_cell_Å": ["5.0785 5.0785 5.0785", "5.0785 -5.0785 -5.0785", "-5.0785 5.0785 -5.0785"], "atoms_Å": ["In 0.0000 0.0000 0.0000", "In 0.0000 5.0785 0.0000", "In 0.0000 0.0000 -5.0785", "In 5.0785 0.0000 0.0000", "In -2.1945 5.0785 -2.5393", "In 7.2731 0.0000 -2.5393", "In 2.1945 0.0000 -2.5393", "In 2.8840 5.0785 -2.5393", "In 2.5393 2.8840 0.0000", "In 2.5393 2.1945 -5.0785", "In 7.6178 2.1945 0.0000", "In -2.5393 2.8840 -5.0785", "In 0.0000 2.5393 -7.2731", "In 5.0785 2.5393 2.1945", "In 5.0785 2.5393 -2.8840", "In 0.0000 2.5393 -2.1945", "O 0.9685 1.4232 -3.7361", "O 4.1100 3.6553 -1.3424", "O -0.9685 3.6553 -3.7361", "O 6.0471 1.4232 -1.3424", "O 0.9685 8.7339 -1.3424", "O 4.1100 -3.6553 -3.7361", "O -0.9685 6.5017 -1.3424", "O 6.0471 -1.4232 -3.7361", "O 1.3424 6.0471 -3.6553", "O 3.7361 -0.9685 -1.4232", "O 1.3424 4.1100 -1.4232", "O 3.7361 0.9685 -3.6553", "O 3.7361 6.0471 3.6553", "O 1.3424 -0.9685 -8.7339", "O 3.7361 4.1100 1.4232", "O 1.3424 0.9685 -6.5017", "O 1.4232 6.4210 0.9685", "O 3.6553 -1.3424 -6.0471", "O 3.6553 6.4210 -0.9685", "O 1.4232 -1.3424 -4.1100", "O 3.6553 3.7361 -4.1100", "O 1.4232 1.3424 -0.9685", "O 1.4232 3.7361 -6.0471", "O 3.6553 1.3424 0.9685"], "static_permittivity_in_r2SCAN_xx_yy_zz": [10.5, 10.5, 10.5], "supercells": {"small": {"atoms": 80, "nearest_image_Å": 10.2}, "main": {"atoms": 160, "nearest_image_Å": 14.4, "matrix": [[-1, 1, 0], [-1, -1, -2], [-1, -2, -1]], "k_point": [-0.02, 0.52, -0.25]}, "large": {"atoms": 320, "nearest_image_Å": 17.6}}}, "notes_on_the_results": {"notes_with_values_in_HSE06_unless_they_name_another_method": ["Al_In–C_O(+6) has a charge correction of 4.4 eV, so its energy is less sure.", "Al_In–C_O(+6) fits a point charge poorly, so its correction may be off by 0.2 eV, by a rough estimate.", "C_O(+6) moves, in r²SCAN, by -0.20 eV in the large cell, so its energy isn't converged with the size.", "C_O(+6) has a charge correction of 5.0 eV, so its energy is less sure.", "C_O(+6) fits a point charge poorly, so its correction may be off by 0.3 eV, by a rough estimate.", "C_O(+4) has a state in which atoms of the host have joined or left their sites, which isn't counted, whether the host or a guest holds the further holes. It would lie under the less positive charges for a Fermi level below 2.35 eV. The state that is given lies 0.23 eV above it.", "In HSE06 the host traps a hole by itself, 0.11 eV from the band's edge, so a further one that a defect holds no more than 0.05 eV deeper isn't counted."]}, "run_times": ["search of many r²SCAN relaxations, four at a time, in the small cell, 16 runs (80 atoms): 629 to 2,398 s each on 16 vCPUs (AMD EPYC, Intel Xeon).", "r²SCAN relaxation, in the main cell, 70 runs: 64 to 492 s each on 8 vCPUs (AMD EPYC, Intel Xeon).", "HSE06 band edges, in the primitive cell (40 atoms): 15 s on 32 vCPUs (AMD EPYC).", "r²SCAN band edges, in the primitive cell, 2 runs (40 atoms): 7 to 12 s each on 32 vCPUs (AMD EPYC).", "HSE06 relaxation, in the main cell, 25 runs: 6 to 19 s each on one H100.", "r²SCAN relaxation, in the large cell: 54 s on 32 vCPUs (AMD EPYC).", "r²SCAN relaxation, in the large cell, 4 runs: 7 to 12 s each on one H100.", "PBE0 relaxation, in the main cell, 5 runs: 6 to 19 s each on one H100.", "PBE0 band edges, in the primitive cell (40 atoms): 12 s on 32 vCPUs (AMD EPYC)."]}